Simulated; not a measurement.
{"formula": "MnPt7", "space_group": "Fm-3m", "property": "surface energy and work function", "of": {"face": "(1 1 1)", "terminations": ["MnPt3, with 4 Pt at 2.27 Å beneath it as cut", "4 Pt, with MnPt3 at 2.27 Å beneath it as cut"]}, "method": {"name": "r²SCAN on a slab", "program": "dft", "known_error": "In our r²SCAN tests on four faces of Fe and Ni, work functions were 0.25 to 1.0 eV too low, and Fe's mean surface energy matched measurement; other magnets' are untested."}, "notes": ["The slab was started in the crystal's magnetic order, and no other was tried at the face.", "The surface stress is rough: in our test on one face of a metal, it went from 0.8 to 1.9 N/m with the mesh and the thickness.", "The moments are sizes, for each element's outermost atoms, however deep those lie. Each is within a sphere whose radius is about 0.4 of its atom's shortest bond, so a change in that bond at the face changes the value by that alone.", "The cut breaks 33.7 Pt–Pt (2.78 Å) and 11.2 Mn–Pt (2.78 Å) bonds per nm², for the two new faces together.", "The slab's two sides differ, so its energy and stress are their means, and any pair of numbers is in the order of the terminations.", "The slab is bare and stoichiometric. A learned potential (PET-OMat) chose its cut and starting positions, from which r²SCAN relaxed it, with its middle held. A reconstruction may have been missed, and no other thickness was tried.", "The values leave out spin–orbit coupling.", "The remaining notes are on the crystal's structure and ground state.", "r²SCAN can give a metal moments that are too large, or that the real one lacks, and can choose the wrong order."], "values": {"mean_surface_energy_J_per_m2": 1.68, "work_function_eV": [5.31, 5.63], "mean_tensile_surface_stress_averaged_over_directions_N_per_m": 4.6, "outer_atoms_move_out_from_slab_middle_A": [{"Pt": -0.01, "Mn": 0.1}, {"Pt": -0.01}], "moment_within_spheres_of_topmost_atoms_μB": [{"Mn": 4.33}, {"Mn": 4.19}], "their_moment_within_spheres_in_the_crystal_μB": [{"Mn": 4.2}, {"Mn": 4.2}]}, "structure": {"cell": {"a": 7.859}, "sites": [["Mn", "4a", 0, 0, 0], ["Pt", "4b", 0.5, 0.5, 0.5], ["Pt", "24d", 0, 0.25, 0.25]], "relaxed_in": "r²SCAN", "starting_structure": "a calculated one from the Open Quantum Materials Database", "slab": {"atoms": 48, "thickness_A": 13.6, "surface_cell": {"a": 5.56, "b": 9.62, "gamma": 90.0}}}, "ground_state": {"method": "r²SCAN", "program": "dft", "energy_above_hull_meV_per_atom": 0, "magnetic_order": "antiferromagnetic"}, "run_times": {"this_property": ["The learned potential PET-OMat, first guess at the structure, which DFT may not use (16 atoms): 9 s on 4 vCPUs (AMD EPYC).", "The learned potential PET-OMat, screening and relaxations of candidate slabs, 3 runs (at most 96 atoms): from 33 s (1 face) to 2.0 min (7 faces) on 16 vCPUs, summing to 3.4 min.", "r²SCAN relaxation in a fixed cell (48 atoms, 28 k-points, spin-polarised, cell with vacuum, 4 steps): 2.5 min on 16 vCPUs (AMD EPYC).", "r²SCAN single point (48 atoms, 60 k-points, spin-polarised, cell with vacuum): 10 s on one H100 GPU.", "r²SCAN single point (16 atoms, 900 k-points, spin-polarised): 50 s on 16 vCPUs (AMD EPYC).", "r²SCAN relaxation in a fixed cell, 3 runs (32 atoms, spin-polarised, cell with vacuum): from 55 s (49 k-points, 5 steps) to 2.7 min (35 k-points, 6 steps) on 16 vCPUs (AMD EPYC), summing to 5.5 min.", "r²SCAN single point, 5 runs (spin-polarised): from 35 s (16 atoms, 900 k-points) to 2.9 min (32 atoms, 70 k-points, cell with vacuum) on 16 vCPUs (AMD EPYC), summing to 8.2 min.", "Together these used 5.5 vCPU-hours and 10 s of an H100.", "These runs were for 4 cuts of its faces together."]}}